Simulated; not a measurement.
{"formula": "RbNaTcF6", "space_group": "P-31c", "property": "refractive index and optical absorption", "method": {"name": "r²SCAN by independent particles, moved to HSE06's gap, without excitons, local fields, phonons or spin–orbit coupling", "program": "dft", "known_error": "We have no test on magnets, and in our tests on 54 other crystals with direct gaps over 1.2 eV, it missed the refractive index measured below the gap by 3% on average."}, "notes": ["In a magnet one shift for all transitions is crude, and those within an ion's own shell, which colour many such crystals, are missing.", "The onsets share the error of HSE06's gap. In our one test on a magnet of a 4d or 5d metal HSE06's gap was about 2 eV wider than the measured one, and in 44 magnetic insulators of 3d metals it missed by 0.7 eV on average.", "The remaining notes are on the crystal's structure and ground state.", "r²SCAN can choose the wrong magnetic order, or give one to a crystal that really has none."], "caution": "The crystal's structure or ground state is in some doubt; see the notes after the results.", "structure": {"cell": {"a": 5.723, "c": 11.708}, "sites": [["Rb", "2b", 0, 0, 0], ["Na", "2c", "1/3", "2/3", 0.25], ["Tc", "2d", "2/3", "1/3", 0.25], ["F", "12i", 0.0462, 0.3934, 0.6562]], "relaxed_in": "r²SCAN", "starting_structure": "a calculated one from the Alexandria database"}, "values": {"refractive_index_at_long_wavelengths": 1.43, "electronic_permittivity": 2.06, "refractive_index_at_589_nm": 1.44, "refractive_index_at_589_nm_by_polarisation": {"across c": 1.45, "along c": 1.44}, "birefringence_at_long_wavelengths": 0.008, "birefringence_at_589_nm": 0.008, "abbe_number": 60, "onset_of_direct_absorption_at_1_per_μm_eV": 6.01, "onset_above_band_gap_eV": 1.49, "onset_of_direct_absorption_at_10_per_μm_eV": 7.76, "direct_absorption_at_589_nm_per_μm": 0, "efficiency_of_an_ideal_solar_cell_0.5_μm_thick_by_direct_absorption_percent": 0.0}, "ground_state": {"method": "r²SCAN", "program": "dft", "energy_above_hull_meV_per_atom": 24, "magnetic_order": "ferromagnetic", "kind_of_order_is_decided_in_this_method": false}, "notes_on_the_results": {"notes": ["Every transition is moved up by 1.63 eV, which makes the least direct gap 5.91 eV, as in HSE06. The band gap in HSE06 is 4.52 eV, and without a phonon or the flip of a spin nothing is absorbed between the two.", "The transition across r²SCAN's least direct gap, at M, is forbidden or nearly so: its Kane energy 2|p|²/m is under 0.01 eV. The first transition at that point whose mean Kane energy is 1 eV or more lies 1.92 eV higher.", "The polarisations' onsets lie close together: their spread, from where one reaches 1 per μm to where all do, is 0.03 eV.", "Up to 13 eV, the mean ε₂, smoothed by 0.1 eV, has 5 peaks, of which the lowest in energy and the most prominent are 4.5 at 7.9 eV, 2.8 at 9.5 eV, 5.4 at 10.3 eV and 3.9 at 11.1 eV.", "The remaining notes are on the crystal's structure and ground state.", "The magnetic order is undecided, since the lowest states are too close to rank with confidence.", "Without a U, the gap in r²SCAN of a compound with moments on an open d shell can be several times too narrow."]}, "run_times": {"this_property": ["HSE06 single point (18 atoms, 32 k-points, spin-polarised): 23 s on 16 vCPUs (AMD EPYC).", "r²SCAN single point with independent-particle optics (18 atoms, 150 k-points, 75-point k-mesh for the optics, 154 bands, k·p interpolation between the k-points, spin-polarised): 32 s on 16 vCPUs (AMD EPYC).", "r²SCAN single point with independent-particle optics (18 atoms, 150 k-points, 1 k-point for the optics, 46 empty bands, spin-polarised): 33 s on 16 vCPUs (AMD EPYC).", "Together these used 23 vCPU-minutes."]}}